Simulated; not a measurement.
{"formula": "Ti2GeSi3", "space_group": "Pmmn", "property": "optical response and colour of a metal", "method": {"name": "r²SCAN", "program": "dft", "known_error": "In our tests on 21 metals, its reflectance near 633 nm missed the measured one by 4 percentage points in the median, but by 19 to 28 in copper, TiN and AuAl₂, and in an earlier test by 38 in VN."}, "notes": ["The spectrum is that of independent particles, without local fields or spin–orbit coupling. The free electrons' damping isn't calculated, but taken as 0.1 eV. The transitions between bands are smeared by 0.1 eV, and their lifetimes, which would smooth peaks and dips, are left out.", "A reflectance is a flat surface's at normal incidence, and the colour is that of its mirror reflection in daylight. They and ε are means over polarisations. The film is free-standing and has that mean ε, and the sunlight is AM1.5G. The sphere is far smaller than the wavelength, and a value for a range is a mean over photon energy.", "The lowest plasmon is taken as the first energy at which ε₁ rises through zero with an ε₂ under 2, or under 5 if that zero is sharp. The strongest peak of energy loss can lie far higher. Over 8 eV ε₁ often grazes zero, so the plasmon can be many eV wide, and another zero could have counted. Its energy hasn't been tested against measurement."], "structure": {"origin_choice": 2, "cell": {"a": 3.553, "b": 3.582, "c": 13.816}, "sites": [["Ti", "2a", 0.25, 0.25, 0.1443], ["Ti", "2b", 0.25, 0.75, 0.3567], ["Ge", "2a", 0.25, 0.25, 0.8074], ["Si", "2a", 0.25, 0.25, 0.4999], ["Si", "2b", 0.25, 0.75, 0], ["Si", "2b", 0.25, 0.75, 0.6856]], "relaxed_in": "r²SCAN", "starting_structure": "an ordered model of a disordered alloy, made by putting other elements into a structure from the Materials Project or the Crystallography Open Database and relaxing it with the learned potential PET-OMat"}, "values": {"unscreened_plasma_energy_of_free_electrons_eV": 3.0, "least_unscreened_plasma_energy_over_polarisations_eV": 1.98, "polarisation_of_plasmon_and_onset": "along b", "lowest_plasmon_eV": 19.03, "interband_onset_eV": null, "reflectance_percent": {"450 nm": 50, "550 nm": 51, "633 nm": 53, "650 nm": 53}, "permittivity_at_633_nm": {"ε1": 11, "ε2": 25}, "interband_ε2": {"0.5 eV": 38, "0.75 eV": 25, "1 eV": 24, "1.25 eV": 25, "1.5 eV": 25, "2 eV": 24, "3 eV": 20, "5 eV": 18}, "colour_CIELAB": {"L*": 77, "a*": 1, "b*": 1, "C*": 1}, "sunlight_absorbed_by_an_opaque_piece_percent": 47, "daylight_through_a_10_nm_film_percent": 19, "width_of_hyperbolic_range_eV": 0.0, "absorption_of_a_small_sphere_in_water_um2_per_um3": {"400 to 700 nm": 9.1, "700 to 1350 nm": 3.8}, "mean_interband_ε2_from_800_to_2500_nm": 26}, "ground_state": {"method": "r²SCAN", "program": "dft", "energy_above_hull_meV_per_atom": 38, "magnetic_order": "none"}, "notes_on_the_results": {"notes": ["The free electrons' plasma energy is 3.00 eV (3.3 along a, 3.5 along b and 2.0 along c). The plasmon is given for light polarised along b, where the crystal conducts best. That polarisation's ε₁ first rises through zero at 0.68 eV, but with an ε₂ of 27 that is too damped to count as a plasmon. The lowest zero that is sharp, or has little loss, is the plasmon at 19.03 eV.", "For light polarised along b, the ε₂ of the transitions between bands is already over 1 at 0.3 eV, the lowest energy that is looked at, so no onset is given. A clear window, in which it stays under 1 just above the plasmon, is looked for only where the plasmon lies under 5 eV.", "At 633 nm, depending on the polarisation, it reflects 53% along a, 50% along b and 55% along c, a contrast of 5 points.", "The absorption of a small sphere of it in water has no strong, clear peak between 0.5 and 5 eV, but rises to 29 μm² per μm³ by 5 eV. The sphere's plasmon needs ε₁ near −3.5 and a small ε₂.", "From 3.72 eV to 5.25 eV, ε₁ is negative for one polarisation and positive for another, and that is the widest of several such stretches. But to count as hyperbolic it has to be larger in size than ε₂ in both, and no such range is 0.05 eV wide. Within that stretch it comes nearest at 5.00 eV, where ε is −2.1 + 16i along a, −4.0 + 19i along b and 4.0 + 19i along c."]}, "run_times": {"this_property": ["r²SCAN single point with independent-particle optics (12 atoms, 324 k-points, 75 empty bands): 26 min on 4 vCPUs (AMD EPYC)."]}}